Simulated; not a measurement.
{"material": "amorphous B₂Ca₂O₅ on monolayer WSe₂", "family": "amorphous insulators on monolayer channels", "design": {"channel": "WSe2", "host": "B", "guest": "Ca", "share": 0.5, "nitrogen": 0}, "what": "one periodic stack of amorphous B₂Ca₂O₅ and monolayer WSe₂, with two interfaces", "formula": "Ca32W12B32H8O84Se24", "method": "A stack is periodic, with one perfect trigonal prismatic sheet of 12 formula units between the two faces of a film of the insulator. The film was melted and quenched alone by the learned potential PET-MAD, with every mass set to 25 u, and four hydrogens on each face, which extra anions balance (two H₂O in an oxide). Restraints kept it within 21 Å, the anions apart, and each hydrogen on an anion near its face. That potential, with D3's dispersion, laid the sheet on the film and set the stack's height. Then r²SCAN+rVV10 relaxed its atoms for up to about eight steps at Γ, and r²SCAN at one other k-point lined up the sheet and the film's middle by the potentials at their atoms. The insulator's edges are medians over 6 cells of the glass alone, which PET-MAD quenched and r²SCAN relaxed. They are from PBE0 with 1/ε∞ of exact exchange, in one snapshot of PET-MAD's zero-point and 300 K vibrations. The sheet is cut from the 2H crystal, as r²SCAN+rVV10 relaxes that. Its edges are the free sheet's in HSE06, each moved as spin–orbit coupling moves r²SCAN's. The code is our DFT code, but for the crystal, the spin–orbit shifts and the glass's ε∞, which are VASP's.", "check_against_measurements": {"summary": "This method failed its check, against 20 barriers for holes by photoemission on MoS₂ and WS₂ of one or more layers. A change of insulator was 1.31 eV off (root mean square), where 0.5 was allowed and predicting no change gives 1.28. The values were 1.0 eV off, and the worst, one each of TiO₂ and ZnO, 2.5 eV. Three changes of channel on silica were 0.95 eV off, against 0.57. Six conduction edges by internal photoemission were from 0.4 eV too low to 1.4 eV too high. These figures are from before hydrogen was tethered to the anions in the melt. The channel's gap, which the barrier for electrons subtracts, is unchecked, as are the density, the permittivity and the bonds.", "properties": {}}, "caveats": ["The barriers rest on the dipoles of the film's faces, which the potential and the assumed amount of hydrogen set, and the standard errors leave that out. The potential feels no long-range field, and nothing keeps a film unpolarised. So a stack's barriers are for the film's middle, between faces whose own can differ by 2 eV. An insulator that is grown on a sheet may meet it quite differently, and its screening of the sheet's gap isn't included.", "A stack has a gap if r²SCAN gives it over 0.3 eV at its one k-point. The others are averaged in, and the mean is unsound if they are the majority.", "By our own rule, a cell is partly crystallised if its cations' strongest Bragg peak is over half a perfect crystal's. Glassy ones have 0.15 to 0.4 of it, and some lie between.", "The hybrid's gaps of these glasses can miss those of real films by about 2 eV either way. Silica's is 9.9 eV against a measured 8.9 (Afanas'ev and Stesmans, 2000).", "The quick quench leaves defects in some films, such as molecules of water, or silicon with under four anions."], "this_stack": {"electron_barrier_ev": 3.011, "hole_barrier_ev": 2.471, "r2scan_gap_at_one_k_point_ev": 1.748}, "mean_of_all_stacks": {"electron_barrier_ev": 2.714, "hole_barrier_ev": 2.768, "percent_with_a_gap": 100.0}, "partly_crystallised": false, "strongest_bragg_peak_of_the_cations": 0.15, "closest_pair_across_without_hydrogen": {"atoms": "Se–Ca", "angstrom": 3.08}, "hydrogens_on_no_anion": 0, "oxygens_with_two_or_more_hydrogens": 1, "quench_ps": 15.6, "structure_from_learned_potential": {"lattice_angstrom": [[11.424, 0.0, 0.0], [-5.712, 9.894, 0.0], [0.0, 0.0, 25.885]], "sites_fractional": [["W", 0.1732, 0.6628, 0.0547], ["Se", 0.8435, 0.3307, 0.9921], ["Se", 0.84, 0.3302, 0.1195], ["W", 0.3396, 0.9956, 0.0544], ["Se", 0.0071, 0.6633, 0.9904], ["Se", 0.007, 0.6639, 0.1189], ["W", 0.1731, 0.162, 0.0545], ["Se", 0.841, 0.8304, 0.9898], ["Se", 0.84, 0.8292, 0.1186], ["W", 0.3401, 0.4963, 0.0546], ["Se", 0.0077, 0.1639, 0.9903], ["Se", 0.0069, 0.1613, 0.1191], ["W", 0.505, 0.8284, 0.0544], ["Se", 0.1726, 0.4952, 0.9912], ["Se", 0.1746, 0.4968, 0.1195], ["W", 0.5071, 0.3292, 0.0541], ["Se", 0.1738, 0.9964, 0.99], ["Se", 0.1735, 0.9957, 0.119], ["W", 0.6737, 0.6636, 0.0541], ["Se", 0.3396, 0.3291, 0.9902], ["Se", 0.3412, 0.3294, 0.1182], ["W", 0.8419, 0.9965, 0.0542], ["Se", 0.5062, 0.6631, 0.9902], ["Se", 0.507, 0.6627, 0.1186], ["W", 0.6736, 0.1643, 0.0549], ["Se", 0.3393, 0.8289, 0.99], ["Se", 0.3392, 0.829, 0.1186], ["W", 0.8409, 0.4972, 0.055], ["Se", 0.5068, 0.1621, 0.9903], ["Se", 0.5061, 0.1631, 0.1186], ["W", 0.0071, 0.83, 0.0545], ["Se", 0.6744, 0.4965, 0.9904], ["Se", 0.673, 0.4965, 0.1185], ["W", 0.0078, 0.3291, 0.0557], ["Se", 0.6737, 0.9968, 0.9904], ["Se", 0.6736, 0.9959, 0.1173], ["O", 0.3402, 0.2882, 0.7782], ["O", 0.0202, 0.5638, 0.7301], ["Ca", 0.8711, 0.1846, 0.4186], ["B", 0.9497, 0.3278, 0.6268], ["O", 0.5535, 0.7454, 0.2473], ["B", 0.387, 0.9585, 0.2681], ["O", 0.1293, 0.4014, 0.8625], ["O", 0.7327, 0.8879, 0.6744], ["Ca", 0.4029, 0.4959, 0.576], ["O", 0.4062, 0.39, 0.3218], ["Ca", 0.999, 0.4051, 0.5211], ["O", 0.2058, 0.5402, 0.703], ["Ca", 0.8866, 0.6066, 0.4236], ["O", 0.8705, 0.0204, 0.4681], ["B", 0.3944, 0.5079, 0.3266], ["O", 0.7709, 0.3088, 0.7401], ["O", 0.7603, 0.6885, 0.4563], ["Ca", 0.837, 0.1497, 0.7339], ["O", 0.5482, 0.2981, 0.7996], ["O", 0.5678, 0.8612, 0.325], ["O", 0.446, 0.6911, 0.6181], ["B", 0.8478, 0.1596, 0.2913], ["B", 0.6642, 0.9191, 0.3644], ["Ca", 0.8912, 0.3828, 0.8205], ["Ca", 0.7097, 0.039, 0.6226], ["B", 0.3175, 0.5584, 0.4782], ["Ca", 0.4076, 0.0012, 0.6886], ["O", 0.3067, 0.6258, 0.8818], ["Ca", 0.0983, 0.1696, 0.6337], ["O", 0.7485, 0.4017, 0.3836], ["B", 0.1374, 0.1627, 0.5294], ["Ca", 0.7975, 0.7996, 0.6038], ["O", 0.5004, 0.7669, 0.7797], ["B", 0.1603, 0.355, 0.4331], ["O", 0.8207, 0.537, 0.8161], ["O", 0.0175, 0.5907, 0.3339], ["O", 0.8463, 0.0368, 0.2809], ["O", 0.1568, 0.8981, 0.7057], ["B", 0.6409, 0.5402, 0.6563], ["O", 0.6288, 0.4452, 0.2899], ["O", 0.9931, 0.5944, 0.4963], ["O", 0.7666, 0.6916, 0.8546], ["B", 0.8092, 0.0401, 0.8281], ["B", 0.1901, 0.8752, 0.4174], ["O", 0.5487, 0.4539, 0.6202], ["O", 0.3824, 0.8928, 0.7666], ["O", 0.4602, 0.8728, 0.8503], ["O", 0.466, 0.8657, 0.5612], ["Ca", 0.1427, 0.7806, 0.7895], ["O", 0.2704, 0.4895, 0.3307], ["O", 0.4055, 0.6828, 0.4599], ["O", 0.3291, 0.8139, 0.6359], ["O", 0.8601, 0.3399, 0.5969], ["O", 0.0472, 0.7884, 0.2857], ["Ca", 0.1275, 0.2315, 0.7919], ["O", 0.1068, 0.5861, 0.8351], ["B", 0.1822, 0.5457, 0.8591], ["Ca", 0.945, 0.9142, 0.856], ["B", 0.8886, 0.0494, 0.5193], ["O", 0.0846, 0.4417, 0.6271], ["B", 0.5201, 0.3779, 0.322], ["O", 0.2687, 0.0147, 0.4194], ["O", 0.3302, 0.9402, 0.3114], ["Ca", 0.7756, 0.5052, 0.7309], ["O", 0.6477, 0.6677, 0.5357], ["O", 0.2924, 0.4411, 0.45], ["Ca", 0.835, 0.3806, 0.3091], ["Ca", 0.1731, 0.9608, 0.5841], ["O", 0.1157, 0.089, 0.7178], ["O", 0.3596, 0.9865, 0.5312], ["O", 0.5382, 0.086, 0.5953], ["B", 0.8347, 0.6634, 0.8175], ["B", 0.8879, 0.9889, 0.3243], ["B", 0.5429, 0.7418, 0.298], ["O", 0.2525, 0.2572, 0.5524], ["O", 0.7049, 0.296, 0.8834], ["O", 0.5166, 0.2827, 0.3558], ["O", 0.0808, 0.733, 0.5696], ["O", 0.1843, 0.2869, 0.2338], ["O", 0.9006, 0.036, 0.791], ["O", 0.5805, 0.2071, 0.4286], ["O", 0.1223, 0.2313, 0.4135], ["O", 0.72, 0.6544, 0.2394], ["O", 0.8628, 0.6825, 0.5378], ["O", 0.1325, 0.0526, 0.5068], ["B", 0.4561, 0.9886, 0.5629], ["O", 0.2643, 0.3984, 0.653], ["Ca", 0.9124, 0.8935, 0.7163], ["Ca", 0.5535, 0.1051, 0.8359], ["O", 0.9146, 0.7573, 0.7809], ["Ca", 0.108, 0.6843, 0.656], ["O", 0.3539, 0.1352, 0.8406], ["B", 0.2136, 0.0588, 0.8526], ["O", 0.2459, 0.5408, 0.5231], ["O", 0.7625, 0.1844, 0.2639], ["B", 0.6649, 0.2606, 0.4779], ["Ca", 0.194, 0.5984, 0.381], ["O", 0.0363, 0.3649, 0.7558], ["B", 0.664, 0.2307, 0.7088], ["O", 0.4934, 0.5223, 0.8834], ["B", 0.1802, 0.0273, 0.6944], ["O", 0.6423, 0.9803, 0.4041], ["Ca", 0.4445, 0.99, 0.3881], ["O", 0.283, 0.105, 0.6589], ["O", 0.9289, 0.2429, 0.33], ["O", 0.1427, 0.1234, 0.862], ["O", 0.8577, 0.5728, 0.2724], ["O", 0.7842, 0.2654, 0.4792], ["B", 0.4112, 0.7839, 0.6072], ["O", 0.0143, 0.1668, 0.5362], ["Ca", 0.6413, 0.8217, 0.4791], ["O", 0.0701, 0.4033, 0.4336], ["Ca", 0.5813, 0.7449, 0.858], ["O", 0.0545, 0.8119, 0.4132], ["Ca", 0.5315, 0.7168, 0.7014], ["B", 0.9827, 0.657, 0.2992], ["O", 0.4511, 0.978, 0.2267], ["Ca", 0.6422, 0.967, 0.2318], ["B", 0.0801, 0.4861, 0.7326], ["O", 0.5917, 0.5526, 0.7039], ["O", 0.5987, 0.2949, 0.5118], ["Ca", 0.3661, 0.1653, 0.4859], ["O", 0.7696, 0.1334, 0.8187], ["O", 0.7712, 0.9549, 0.869], ["B", 0.191, 0.4577, 0.6615], ["B", 0.9777, 0.6688, 0.5344], ["O", 0.2585, 0.8017, 0.42], ["B", 0.751, 0.6714, 0.5078], ["B", 0.4458, 0.8425, 0.7977], ["Ca", 0.1475, 0.252, 0.326], ["B", 0.7321, 0.5633, 0.2672], ["O", 0.5127, 0.6299, 0.3281], ["B", 0.621, 0.3038, 0.3898], ["O", 0.0036, 0.9475, 0.6264], ["B", 0.4133, 0.2461, 0.8051], ["Ca", 0.2602, 0.7517, 0.5075], ["O", 0.6355, 0.0997, 0.6984], ["Ca", 0.6497, 0.3252, 0.5978], ["Ca", 0.6351, 0.449, 0.8676], ["O", 0.7898, 0.9746, 0.5533], ["O", 0.1523, 0.9219, 0.8518], ["O", 0.7785, 0.603, 0.6498], ["O", 0.5906, 0.2811, 0.6855], ["O", 0.7852, 0.9168, 0.3605], ["Ca", 0.4144, 0.3295, 0.6954], ["O", 0.9253, 0.2125, 0.6513], ["Ca", 0.0365, 0.9973, 0.4239], ["O", 0.014, 0.0249, 0.334], ["H", 0.253, 0.2873, 0.2118], ["H", 0.1345, 0.312, 0.2105], ["H", 0.6389, 0.6658, 0.2402], ["H", 0.1293, 0.8448, 0.3049], ["H", 0.3978, 0.4872, 0.8847], ["H", 0.1691, 0.3738, 0.8893], ["H", 0.7339, 0.2682, 0.9134], ["H", 0.347, 0.7248, 0.8736]]}, "structure_after_r2scan": {"lattice_angstrom": [[11.424, 0.0, 0.0], [-5.712, 9.894, 0.0], [0.0, 0.0, 25.885]], "sites_fractional": [["W", 0.2024, 0.6997, 0.0525], ["Se", 0.8726, 0.3674, 0.9902], ["Se", 0.8697, 0.3672, 0.1186], ["W", 0.3696, 0.0327, 0.0527], ["Se", 0.0358, 0.6996, 0.988], ["Se", 0.0373, 0.7007, 0.1177], ["W", 0.2024, 0.1987, 0.053], ["Se", 0.8705, 0.867, 0.9876], ["Se", 0.8692, 0.8656, 0.1172], ["W", 0.3708, 0.5337, 0.0525], ["Se", 0.0363, 0.2, 0.9883], ["Se", 0.0349, 0.1968, 0.1174], ["W", 0.5346, 0.8651, 0.0523], ["Se", 0.2013, 0.5307, 0.9893], ["Se", 0.2047, 0.5342, 0.1176], ["W", 0.5359, 0.3655, 0.0529], ["Se", 0.2031, 0.0332, 0.988], ["Se", 0.2031, 0.0321, 0.1175], ["W", 0.7028, 0.7006, 0.0523], ["Se", 0.3686, 0.3648, 0.9884], ["Se", 0.3699, 0.3667, 0.1171], ["W", 0.8697, 0.0321, 0.0524], ["Se", 0.5363, 0.7007, 0.9874], ["Se", 0.5368, 0.6998, 0.1171], ["W", 0.7028, 0.2013, 0.0536], ["Se", 0.3687, 0.866, 0.9876], ["Se", 0.3681, 0.8651, 0.1167], ["W", 0.8709, 0.534, 0.0536], ["Se", 0.5365, 0.1993, 0.9883], ["Se", 0.535, 0.1992, 0.1178], ["W", 0.0363, 0.8661, 0.0528], ["Se", 0.7039, 0.5331, 0.9891], ["Se", 0.7025, 0.5337, 0.1172], ["W", 0.0365, 0.3652, 0.0543], ["Se", 0.7027, 0.0344, 0.9884], ["Se", 0.7023, 0.0323, 0.1163], ["O", 0.3441, 0.288, 0.7754], ["O", 0.0736, 0.5858, 0.7391], ["Ca", 0.8534, 0.1625, 0.4182], ["B", 0.9371, 0.3196, 0.6291], ["O", 0.5344, 0.7261, 0.2501], ["B", 0.3888, 0.9518, 0.2695], ["O", 0.1724, 0.4307, 0.8635], ["O", 0.7112, 0.86, 0.6753], ["Ca", 0.3839, 0.4759, 0.5701], ["O", 0.3978, 0.3815, 0.3225], ["Ca", 0.9781, 0.3831, 0.52], ["O", 0.2279, 0.5197, 0.7041], ["Ca", 0.8777, 0.578, 0.4209], ["O", 0.8534, 0.0013, 0.4716], ["B", 0.3754, 0.4925, 0.326], ["O", 0.7634, 0.3168, 0.736], ["O", 0.739, 0.6371, 0.4554], ["Ca", 0.8441, 0.1695, 0.7369], ["O", 0.5585, 0.3262, 0.8053], ["O", 0.5632, 0.8543, 0.3259], ["O", 0.4322, 0.6691, 0.6147], ["B", 0.841, 0.1378, 0.2897], ["B", 0.6524, 0.9059, 0.3678], ["Ca", 0.9088, 0.4171, 0.8143], ["Ca", 0.6973, 0.0192, 0.6281], ["B", 0.3003, 0.5493, 0.475], ["Ca", 0.4016, 0.9936, 0.6851], ["O", 0.3262, 0.6626, 0.8847], ["Ca", 0.0648, 0.1378, 0.6292], ["O", 0.7443, 0.3668, 0.3794], ["B", 0.1286, 0.154, 0.5229], ["Ca", 0.7726, 0.7684, 0.6074], ["O", 0.5071, 0.7696, 0.7817], ["B", 0.1378, 0.3422, 0.4306], ["O", 0.82, 0.5556, 0.8082], ["O", 0.0174, 0.5786, 0.3342], ["O", 0.8366, 0.0129, 0.2807], ["O", 0.1557, 0.8912, 0.7044], ["B", 0.598, 0.5008, 0.6509], ["O", 0.6227, 0.4412, 0.2929], ["O", 0.97, 0.5708, 0.4975], ["O", 0.7766, 0.7076, 0.8556], ["B", 0.8229, 0.0607, 0.8305], ["B", 0.1701, 0.8549, 0.4184], ["O", 0.5106, 0.4111, 0.6143], ["O", 0.381, 0.8837, 0.762], ["O", 0.481, 0.9028, 0.8456], ["O", 0.4566, 0.8497, 0.5599], ["Ca", 0.1531, 0.7903, 0.7913], ["O", 0.248, 0.4656, 0.3242], ["O", 0.3928, 0.6777, 0.4619], ["O", 0.3184, 0.7943, 0.6346], ["O", 0.8508, 0.3287, 0.5962], ["O", 0.0521, 0.7747, 0.2835], ["Ca", 0.1354, 0.239, 0.7939], ["O", 0.1097, 0.5963, 0.8458], ["B", 0.2011, 0.5691, 0.8644], ["Ca", 0.9568, 0.9298, 0.8581], ["B", 0.878, 0.0353, 0.5223], ["O", 0.0649, 0.4388, 0.6377], ["B", 0.5134, 0.3719, 0.3243], ["O", 0.25, 0.9942, 0.4207], ["O", 0.329, 0.9304, 0.3124], ["Ca", 0.6878, 0.4652, 0.7382], ["O", 0.6351, 0.6561, 0.5334], ["O", 0.272, 0.4445, 0.4389], ["Ca", 0.8436, 0.367, 0.3054], ["Ca", 0.1451, 0.9315, 0.582], ["O", 0.1172, 0.0867, 0.7131], ["O", 0.3453, 0.9687, 0.5333], ["O", 0.525, 0.065, 0.5982], ["B", 0.8444, 0.6849, 0.8162], ["B", 0.878, 0.9717, 0.3259], ["B", 0.526, 0.7289, 0.3009], ["O", 0.2514, 0.2606, 0.5326], ["O", 0.7287, 0.3249, 0.8833], ["O", 0.5085, 0.2771, 0.3583], ["O", 0.0614, 0.7071, 0.571], ["O", 0.169, 0.2521, 0.236], ["O", 0.9091, 0.0515, 0.792], ["O", 0.5667, 0.1901, 0.429], ["O", 0.1051, 0.2157, 0.4156], ["O", 0.7233, 0.6608, 0.2497], ["O", 0.848, 0.6689, 0.5393], ["O", 0.1149, 0.0326, 0.5085], ["B", 0.4434, 0.971, 0.5643], ["O", 0.2304, 0.3653, 0.6412], ["Ca", 0.9032, 0.8983, 0.7197], ["Ca", 0.5742, 0.1303, 0.8379], ["O", 0.935, 0.7888, 0.7858], ["Ca", 0.0973, 0.6763, 0.6602], ["O", 0.3666, 0.1455, 0.84], ["B", 0.2268, 0.0687, 0.8541], ["O", 0.2256, 0.5208, 0.5195], ["O", 0.7617, 0.1671, 0.2605], ["B", 0.6495, 0.2376, 0.479], ["Ca", 0.1923, 0.5831, 0.3803], ["O", 0.0469, 0.3678, 0.7591], ["B", 0.651, 0.2219, 0.7096], ["O", 0.5038, 0.5387, 0.8875], ["B", 0.1703, 0.0138, 0.689], ["O", 0.6228, 0.9582, 0.4085], ["Ca", 0.427, 0.9687, 0.3922], ["O", 0.2618, 0.0823, 0.6484], ["O", 0.9193, 0.2179, 0.3295], ["O", 0.1575, 0.1357, 0.8631], ["O", 0.8521, 0.5628, 0.2768], ["O", 0.7667, 0.2383, 0.4801], ["B", 0.3993, 0.7639, 0.6054], ["O", 0.0061, 0.1557, 0.536], ["Ca", 0.6166, 0.8206, 0.4902], ["O", 0.0423, 0.3829, 0.4316], ["Ca", 0.5894, 0.7639, 0.8604], ["O", 0.0343, 0.7921, 0.4148], ["Ca", 0.4988, 0.6946, 0.7027], ["B", 0.9825, 0.6461, 0.3001], ["O", 0.4545, 0.9733, 0.2284], ["Ca", 0.6374, 0.948, 0.2304], ["B", 0.1121, 0.4923, 0.7366], ["O", 0.5415, 0.5212, 0.6953], ["O", 0.5841, 0.2704, 0.5136], ["Ca", 0.3543, 0.1489, 0.4871], ["O", 0.7889, 0.159, 0.822], ["O", 0.7837, 0.9741, 0.871], ["B", 0.1796, 0.4388, 0.6606], ["B", 0.9572, 0.6464, 0.5358], ["O", 0.2373, 0.7803, 0.4212], ["B", 0.7344, 0.6469, 0.5068], ["B", 0.4561, 0.8525, 0.7952], ["Ca", 0.1394, 0.23, 0.3276], ["B", 0.7296, 0.5596, 0.2726], ["O", 0.4854, 0.6197, 0.3336], ["B", 0.6134, 0.2836, 0.3886], ["O", 0.9803, 0.9173, 0.6296], ["B", 0.4208, 0.2583, 0.806], ["Ca", 0.2401, 0.7334, 0.5098], ["O", 0.6353, 0.0957, 0.7009], ["Ca", 0.637, 0.3074, 0.6], ["Ca", 0.6555, 0.4749, 0.872], ["O", 0.7842, 0.9648, 0.5585], ["O", 0.1662, 0.9328, 0.8558], ["O", 0.7345, 0.5526, 0.6484], ["O", 0.5543, 0.2508, 0.6911], ["O", 0.7782, 0.9134, 0.3647], ["Ca", 0.3672, 0.296, 0.6883], ["O", 0.9136, 0.2014, 0.6516], ["Ca", 0.0168, 0.9763, 0.4259], ["O", 0.0029, 0.0036, 0.3358], ["H", 0.2375, 0.3353, 0.2205], ["H", 0.1136, 0.1986, 0.2074], ["H", 0.6379, 0.6635, 0.2469], ["H", 0.1379, 0.8305, 0.3008], ["H", 0.4068, 0.4947, 0.8863], ["H", 0.2274, 0.409, 0.8856], ["H", 0.7736, 0.2942, 0.9064], ["H", 0.3572, 0.7577, 0.8742]]}, "definitions": "The barrier for holes is the channel's valence edge less the insulator's, and that for electrons is the insulator's conduction edge less the channel's. By our own rule, the glass's valence edge passes over one filled level for every 20 anions, which in oxides usually puts it 0.2 to 0.7 eV under the highest, and with nitrogen can put it further. Its conduction edge passes over up to as many empty levels that are spread over fewer than ten atoms.", "run_times": ["r²SCAN and HSE06 on the channel in our DFT code, 2 runs (3 to 12 atoms): 24 to 45 s each on 16 vCPUs (AMD EPYC, Intel Xeon).", "melt, quench and vibrations of the glass with PET-MAD, 6 runs (126 atoms): 2,785 to 2,914 s each on 4 vCPUs (AMD EPYC).", "r²SCAN relaxation of the glass in our DFT code, 6 runs (126 atoms): 351 to 1,269 s each on 16 vCPUs (AMD EPYC).", "levels of the glass in our DFT code, once with HSE06 and twice with dielectric-dependent PBE0, 6 runs (126 atoms): 346 to 601 s each on 16 vCPUs (AMD EPYC, Intel Xeon).", "melt and quench of the film with PET-MAD, 16 runs (156 atoms): 1,121 to 3,226 s each on 4 vCPUs (AMD EPYC, Intel Xeon).", "relaxation of the sheet on the film with PET-MAD and D3, 16 runs (192 atoms): 488 to 885 s each on 4 vCPUs (AMD EPYC).", "r²SCAN+rVV10 relaxation of the stack in our DFT code, 16 runs (192 atoms): 88 to 141 s each on 16 vCPUs (AMD EPYC)."]}